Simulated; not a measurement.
{"formula": "Y2ZnTe4", "space_group": "Pnma", "property": "spin–orbit splittings at the band edges", "method": {"name": "r²SCAN with spin–orbit coupling", "program": "dft", "known_error": "In our tests on 11 semiconductors with no atom heavier than tellurium, r²SCAN's split-off energies were typically 5% under the measured ones (in Carrier and Wei, arXiv:cond-mat/0403409), while its gaps are usually too narrow, and its spin splittings have had only one test against measurement (Sakano et al., arXiv:1205.3005)."}, "notes": ["The bands, and so the gap, were made self-consistent with spin–orbit coupling, with no atom moved.", "The crystal has an inversion, which with time reversal keeps every level twofold, so no band's spins are split.", "The remaining notes are on the crystal's structure and ground state.", "The gap in r²SCAN+rVV10 is typically 20 to 30% too narrow, by our tests.", "With spin–orbit coupling a gap in r²SCAN+rVV10 is usually too narrow, so it needn't be nearer the real one than the gap without."], "caution": "The crystal's structure or ground state is in some doubt; see the notes after the results.", "structure": {"cell": {"a": 15.11, "b": 8.724, "c": 7.086}, "sites": [["Y", "4a", 0, 0, 0], ["Y", "4c", 0.2437, 0.25, 0.5037], ["Zn", "4c", 0.4124, 0.25, 0.8951], ["Te", "4c", 0.0762, 0.25, 0.7449], ["Te", "4c", 0.4116, 0.25, 0.2636], ["Te", "8d", 0.1674, 0.5051, 0.2475]], "relaxed_in": "r²SCAN+rVV10", "starting_structure": "a guess, made by putting other elements into another crystal's structure, and relaxing or resizing it with learned potentials"}, "values": {"r²SCAN_gap_without_the_coupling_eV": 1.31, "r²SCAN_gap_with_the_coupling_eV": 1.02, "valence_top_at": "Γ", "conduction_bottom_at": "Γ", "valence_spin_splitting_meV": 0, "valence_spin_splitting_coefficient_α_eV_Å": 0, "conduction_spin_splitting_meV": 0, "conduction_spin_splitting_coefficient_α_eV_Å": 0}, "ground_state": {"method": "r²SCAN+rVV10", "program": "dft", "energy_above_hull_meV_per_atom": 40, "magnetic_order": "none"}, "notes_on_the_results": {"notes": ["Without the coupling, the valence edge at Γ has three levels within 46 meV. With it, the second pair of levels there lies 32 meV lower than the first, and the third 771 meV lower. The closest fit to one threefold level has a split-off energy of 754 meV. That doesn't count as a value, since without the coupling another level lies 581 meV lower, and the coupling here may be strong enough to mingle the two.", "Without the coupling, the conduction edge isn't a threefold level that lies clear of the other bands, so it gets no split-off energy.", "The remaining notes are on the crystal's structure and ground state.", "The ground state's band edges weren't searched for again with spin–orbit coupling, so its gap with that may be too wide."]}, "run_times": {"this_property": ["r²SCAN single point (28 atoms, 12 k-points): 28 s on 4 vCPUs (Intel Xeon).", "r²SCAN single point (28 atoms, 48 k-points): 27 s on 16 vCPUs (Intel Xeon).", "r²SCAN single point with band energies (28 atoms, 12 k-points, bands at 50 k-points): 28 s on 16 vCPUs (Intel Xeon).", "r²SCAN single point with band energies (28 atoms, 12 k-points, bands at 5 k-points): 26 s on 4 vCPUs (Intel Xeon).", "r²SCAN+SOC single point with band energies (28 atoms, 12 k-points, with a search for the band edges over many further k-points): 73 s on 16 vCPUs (Intel Xeon).", "Together these used 38 vCPU-minutes."]}}